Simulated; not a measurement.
{"formula": "NaCa2LaS4", "space_group": "P2/m", "property": "refractive index and optical absorption", "method": {"name": "r²SCAN by independent particles, moved to HSE06's gap, without excitons, local fields, phonons or spin–orbit coupling", "program": "dft", "known_error": "In our tests on 54 crystals with direct gaps over 1.2 eV, it missed the refractive index measured below the gap by 3% on average, while Abbe numbers were about a quarter too high, and absorption near the edge was often only half the measured."}, "notes": ["r²SCAN misplaces the f levels of La, so the transitions from or to them are unreliable.", "The onsets share the error of HSE06's gap. In our tests on 150 semiconductors to which it gave 1 to 4 eV, HSE06 missed the measured gap by 0.3 eV on average, and was up to about 1 eV too narrow in ionic ones.", "The remaining notes are on the crystal's structure and ground state.", "The gap in r²SCAN is typically 20 to 30% too narrow, by our tests."], "structure": {"cell": {"a": 6.992, "b": 4.12, "c": 7.067, "beta": 108.66}, "sites": [["Na", "1a", 0, 0, 0], ["Ca", "1f", 0, 0.5, 0.5], ["Ca", "1g", 0.5, 0, 0.5], ["La", "1e", 0.5, 0.5, 0], ["S", "2m", 0.25, 0, 0.7461], ["S", "2n", 0.2595, 0.5, 0.2599]], "relaxed_in": "r²SCAN", "starting_structure": "a calculated one from the Alexandria database"}, "values": {"refractive_index_at_long_wavelengths": 2.2, "electronic_permittivity": 4.82, "refractive_index_at_589_nm": 2.3, "refractive_index_at_589_nm_by_polarisation": {"at 40° from a": 2.27, "along b": 2.29, "at 22° from c": 2.35}, "birefringence_at_long_wavelengths": 0.07, "birefringence_at_589_nm": 0.083, "abbe_number": null, "onset_of_direct_absorption_at_1_per_μm_eV": 3.5, "onset_above_band_gap_eV": 0.95, "onset_of_direct_absorption_at_10_per_μm_eV": 3.8, "direct_absorption_at_589_nm_per_μm": 0, "efficiency_of_an_ideal_solar_cell_0.5_μm_thick_by_direct_absorption_percent": 1.6}, "ground_state": {"method": "r²SCAN", "program": "dft", "energy_above_hull_meV_per_atom": 23, "magnetic_order": "none"}, "notes_on_the_results": {"notes": ["Every transition is moved up by 0.50 eV, which makes the least direct gap 2.55 eV, as in HSE06. That is also its band gap.", "The transition across r²SCAN's least direct gap, at Γ, is forbidden or nearly so: its Kane energy 2|p|²/m is under 0.01 eV. The first transition at that point whose mean Kane energy is 1 eV or more lies 1.02 eV higher.", "Direct absorption that is under 1 per μm, but can still matter in a thick piece, begins at the least direct gap of 2.55 eV.", "Some polarisation reaches 1 per μm at 3.45 eV, and at 3.72 eV all of them do, a spread of 0.27 eV. The first polarisation lies at 53° from a and the last at 35° from c, 89° apart.", "Up to 10 eV, the mean ε₂, smoothed by 0.1 eV, has a peak of 7.9 at 6.9 eV.", "The mean index rises by 0.0896 from 656 to 486 nm, for an Abbe number of 14.6, which doesn't count, since the crystal absorbs at or near those wavelengths.", "Sunlight (AM1.5G) offers 5.6 mA/cm² above the band gap of 2.55 eV, of which a film 500 nm thick on a mirror, with no reflection at its front, absorbs 0.8. With only the radiative loss of a perfect absorber with that gap, a film's efficiency would be 1.6%."]}, "run_times": {"this_property": ["HSE06 single point with band energies (8 atoms, 54 k-points, bands at 4 k-points): 18 s on 16 vCPUs (Intel Xeon).", "r²SCAN single point with independent-particle optics (8 atoms, 96 k-points, 24-point k-mesh for the optics, 90 bands, k·p interpolation between the k-points): 57 s on 4 vCPUs (Intel Xeon).", "r²SCAN single point with independent-particle optics (8 atoms, 96 k-points, 1 k-point for the optics, 37 empty bands): 18 s on 4 vCPUs (Intel Xeon).", "Together these used 9.8 vCPU-minutes."]}}